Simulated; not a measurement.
{"formula": "Sr8PtAgAu2", "space_group": "P2/m", "property": "plasma frequency and Fermi velocity", "method": {"name": "r²SCAN", "program": "The DFT code and BoltzTraP2 26.3.1", "known_error": "In our tests on 28 metals, its plasma frequencies missed the measured ones by 13% in the median and were mostly too high, most of all in the magnets Fe and FeSn, at 1.7 and 2.6 times the measured."}, "notes": ["BoltzTraP2 interpolated the bands from 2303 irreducible k-points. The sums over the Fermi surface are at 300 K, without spin–orbit coupling. The plasma frequency is Drude's, unscreened. All electrons are taken to have one mean free path λ, which isn't calculated. Correlations that make electrons heavier are left out."], "structure": {"cell": {"a": 7.256, "b": 9.106, "c": 7.492, "beta": 90.18}, "sites": [["Sr", "2m", 0.2603, 0, 0.6835], ["Sr", "2n", 0.2734, 0.5, 0.6675], ["Sr", "4o", 0.2291, 0.2366, 0.1731], ["Pt", "1a", 0, 0, 0], ["Ag", "1b", 0, 0.5, 0], ["Au", "2l", 0.5, 0.2446, 0.5]], "relaxed_in": "r²SCAN", "starting_structure": "a calculated one from the Alexandria database"}, "values": {"plasma_frequency_eV": 2.69, "rms_fermi_velocity_1e5_m_per_s": 4.86, "resistivity_times_mean_free_path_1e-16_ohm_m2": 34.5, "lowest_plasma_frequency_eV": 2.35, "highest_plasma_frequency_eV": 2.88, "resistivity_times_mean_free_path_along_best_axis_1e-16_ohm_m2": 30.1, "resistivity_times_mean_free_path_along_worst_axis_1e-16_ohm_m2": 44.4}, "ground_state": {"method": "r²SCAN", "program": "dft", "energy_above_hull_meV_per_atom": 21, "magnetic_order": "none"}, "notes_on_the_results": {"notes": ["The plasma frequency is 2.88 eV at 2° from c, 2.81 at 2° from the normal to the bc plane and 2.35 along b, with a root mean square of 2.69. On their own k-mesh, these sums have 0.48 states per eV and atom at the Fermi level.", "The resistivity times λ is 30.1 × 10⁻¹⁶ Ω m² at 11° from the normal to the ab plane, 32.2 at 11° from a and 44.4 along b, with a harmonic mean of 34.5."]}, "run_times": {"this_property": ["r²SCAN single point with band energies, 10 runs (12 atoms, 96 k-points): from 16 s (bands at 52 k-points) to 76 s (bands at 1,151 k-points) on 16 vCPUs (AMD EPYC), summing to 6.2 min.", "BoltzTraP2, band interpolation and Boltzmann transport, 5 runs (12 atoms, 7 bands): from 2 s (52 irreducible k-points) to 29 s (2,303 irreducible k-points) on 4 vCPUs (AMD EPYC), summing to 39 s.", "Together these used 1.7 vCPU-hours."]}}